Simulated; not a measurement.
{"formula": "SrIBr2", "space_group": "C2/m", "property": "relaxed structure and formation energy", "method": {"name": "r²SCAN+rVV10", "program": "dft"}, "notes": ["A learned potential took the relaxation's first steps, and DFT finished it. No distortion of lower symmetry was looked for, except any that an order of spins or orbitals brings, so the crystal may be unstable against one.", "The values with spin–orbit coupling rest on a further run, with no atom moved. All the others leave it out.", "The hull is built from a list of measured and predicted phases of these elements, in the same method. Most of those were relaxed by a learned potential and then loosely by DFT, which in a few left the potential's cell as it was.", "A label such as Br1 counts that element's sites, in the structure's order.", "The gap of a halide in r²SCAN+rVV10 is typically 25 to 35% too narrow, by our tests.", "With spin–orbit coupling a gap in r²SCAN+rVV10 is usually too narrow, so it needn't be nearer the real one than the gap without."], "structure": {"cell": {"a": 19.137, "b": 4.605, "c": 8.017, "beta": 110.35}, "sites": [["Sr", "4i", 0.2242, 0, 0.2211], ["I", "4i", 0.039, 0, 0.1778], ["Br", "4i", 0.1781, 0, 0.5606], ["Br", "4i", 0.3398, 0, 0.0367]], "relaxed_in": "r²SCAN+rVV10", "before_relaxation": {"source": "a calculated one from the Alexandria database", "space_group": "P-1", "cell": {"a": 4.77, "b": 8.157, "c": 10.494, "alpha": 112.68, "beta": 101.69, "gamma": 90.29}, "sites": [["Sr", "2i", 0.2257, 0.2351, 0.4501], ["I", "2i", 0.0531, 0.9205, 0.096], ["Br", "2i", 0.1931, 0.8163, 0.3686], ["Br", "2i", 0.3264, 0.6269, 0.6687]]}}, "values": {"formation_energy_eV_per_atom": -1.747, "energy_above_hull_meV_per_atom": 71, "cohesive_energy_eV_per_atom": 3.34, "band_gap_eV": 1.99, "gap_is_direct": true, "least_direct_gap_eV": 1.99, "density_g_per_cm3": 3.75, "volume_Å3_per_atom": 41.41, "magnetic_order": "none", "formation_energy_with_spin_orbit_eV_per_atom": -1.743, "band_gap_with_spin_orbit_eV": 1.86, "least_direct_gap_with_spin_orbit_eV": 1.88, "dimensions_of_bonding": 3, "is_polar": false, "nearest_neighbours_Å": {"I–I": 2.72, "Sr–Br": 3.05}, "neighbours": {"Sr": "6 Br at 3.05 to 3.14 Å and 1 I at 3.44 Å", "I": "1 I at 2.72 Å, 1 Br at 3.29 Å and 1 Sr at 3.44 Å", "Br1": "3 Sr (2 at 3.10 and 1 at 3.14 Å) and 1 I at 3.29 Å", "Br2": "3 Sr (2 at 3.05 and 1 at 3.06 Å)"}, "lowest_mixture_of_other_formulas": [{"formula": "SrBr2", "space_group": "P4/n", "share_of_atoms": 0.75, "formation_energy_eV_per_atom": -2.424, "structure_is_from": "the Materials Project"}, {"formula": "I2", "share_of_atoms": 0.25}], "energy_above_that_mixture_meV_per_atom": 71}, "notes_on_the_results": {"notes": ["The crystal's relaxation began in space group P-1 with 8 atoms in the primitive cell, and ended within 0.03 Å of the higher symmetry of space group C2/m.", "Through its 1 I and 6 Br, Sr shares edges with 6 Sr.", "The formation energy is relative to fcc Sr (ferromagnetic in r²SCAN+rVV10, unlike the real metal; the moments lower that metal by about 8 meV per Sr atom), solid I₂ and solid Br₂.", "No other structure of this formula was found to lie lower.", "No moments survive from a start with parallel spins.", "The band gap is direct, at the zone-boundary point k = (0, 0, 0.5). Here k is in the reciprocal axes of the conventional cell."], "on_the_method": {"known_error": "On compounds with a large volume per atom in our tests, it missed measured formation enthalpies by 0.06 eV per atom and volumes by 1.7% on average. Its competing phases and elements may have used any of our builds. Put on one zero, their energies agreed within 0.13 meV per atom in nine of ten, but about one magnetic run in fifty ended in another state."}}, "run_times": {"relaxation_and_ground_state": ["The learned potential PET-MAD, first guess at the structure, which DFT may not use (8 atoms): 20 s on 4 vCPUs (AMD EPYC).", "r²SCAN+rVV10 single point (8 atoms, 36 k-points, spin-polarised): 5 s on 16 vCPUs (AMD EPYC).", "r²SCAN+rVV10 single point (8 atoms, 20 k-points): 9 s on 4 vCPUs (Intel Xeon).", "r²SCAN+rVV10 relaxation, 2 runs (8 atoms): 12 s (36 k-points, 9 steps) and 13 s (128 k-points, 2 steps) on 16 vCPUs (Intel Xeon).", "r²SCAN+rVV10 single point with band energies, 2 runs (8 atoms, 36 k-points): 4 s (bands at 46 k-points) and 5 s (bands at 116 k-points) on 16 vCPUs (AMD EPYC).", "r²SCAN+rVV10 single point with band energies (8 atoms, 36 k-points, bands at 15 k-points): 14 s on 4 vCPUs (Intel Xeon).", "r²SCAN+rVV10+SOC single point with band energies, 2 runs (8 atoms, 20 k-points): 5 s (bands at 12 k-points) and 7 s (with a search for the band edges over many further k-points) on 16 vCPUs (AMD EPYC).", "Together these used 16 vCPU-minutes."]}}